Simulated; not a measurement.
{"film": "Rh", "face": "Rh(111)", "precursor": "Rh(CH2CHCHCH2)Cp", "co_reactants": ["O3", "H2"], "abbreviations": {"CpH": "cyclopentadiene, C5H6", "Cp": "cyclopentadienyl, C5H5"}, "about": "A calculated cycle of thermal atomic layer deposition (ALD), in growth on one face of the film itself, so it says nothing of nucleation on another material. Its values are calculated, and use a measurement only where they say so. The precursor and the process may never have been tried, and volatility wasn't calculated. * marks an adsorbed species, (g) a gas and (s) a solid. Formulas show which atoms are joined, and no multiple bonds.", "caveat": "In rev-vdW-DF2's tests of this slab with Cl, CO and an adatom, a finer k-mesh than the energies' moved an energy of adsorption by up to 0.01 eV (0.6%), a wider cell (where the site was the same) by 0.04 eV (2.1%), and more held layers by 0.06 eV (3.0%), where the percentages are of those energies' mean size. The clean slab has no moment in rev-vdW-DF2, but r²SCAN+rVV10 has a magnetic state that is 3 meV an atom lower, which isn't used.", "series": ["Thermal ALD on Rh(111) with O3 and then H2, in which the metal's precursor changes", "Thermal ALD on Rh(111) from Rh(CH2CHCHCH2)Cp, in which the co-reactant changes", "Thermal ALD from Rh(CH2CHCHCH2)Cp and O3 and then H2, in which the film or its face changes"], "conditions": "Rh(CH2CHCHCH2)Cp at 10 Pa for 2 s, then O3 at 100 Pa for 10 s, then H2 at 100 Pa for 10 s, each followed by 5 s in vacuum.", "method": {"slab": "The slab was cut from the crystal at rev-vdW-DF2's lattice (a = 3.811 Å), and is 6.6 Å thick, with its lowest 50% of atoms held.", "dft": "Plane-wave PAW DFT in our DFT code. Each adsorbed fragment and each step was calculated alone on a slab about 11 to 14 Å wide. Learned potentials proposed poses and paths, and rev-vdW-DF2 gave the structures and the adsorbates' harmonic vibrations. r²SCAN+rVV10, optB88-vdW and RPBE are single points on those. optB88-vdW is close kin to rev-vdW-DF2, so their agreement shows little. RPBE has no dispersion, and can leave a molecule unbound on those structures, which acts as a false barrier to its landing, so its kinetics means little for bulky precursors.", "network": "The steps were listed by rule: the loss of each ligand, the scissions of small fragments, chosen transfers of H and of ligands, and the ways to volatile products. A step outside that list may be faster. A metal complex or silane that any of our cycles doses is taken only in the pose in which it lands, even where a step makes it on the face. Some have a form that is lower by 0.2 to about 2 eV, so such a step can be far too slow. A larger ligand breaks down only by the one or two routes that a rough search with the learned potential PET-MAD found easiest, and takes H in one order. That choice matters: for one Ru precursor, adding other cycles' carbon fragments cut the growth 7 to 600 times, and the precursor's own deposition thousands of times.", "rates": "Harmonic transition-state theory, on the adsorbates' own modes less a saddle's lowest, with those under 50 cm⁻¹ raised to that, and ideal gases with their full entropy. There's no tunnelling, and equivalent paths count once. Diffusion and a molecule's landing in its adsorbed state are assumed to have no barrier. An atom joins or leaves a solid, with no barrier, as a bare adatom. On a flat face a lone one usually lies well above the solid, so the last ligand may leave more easily at a real step or island. A metal atom can also do so with one of the face's O, as at a kink, and in a further run with one halogen. Either can give etching, which may or may not be real. Where DFT's layers of a compound film's own elements, or of Al or Zn, gather into islands, atoms also pass straight between those and the solids, which can speed etching as well as growth, though a step's values are a lone adatom's. Other atoms first have to leave theirs.", "simulation": "Our own mean-field rate equations, with 15 sites a nm² and nothing fitted to measurements, ran from the clean face for up to 100 cycles. Residues can go on building up for thousands, so even a growth that isn't marked as still changing may later fall, or stop. By-products never return, one with a metal, Si or B but no C or H leaves no faster than its vapour pressure in that functional allows (where it isn't also a reactant, and the calculated solids and 100 Pa of O2 can make it up; RPBE's is often many powers of ten above the others', and can give false etching), and the face keeps its structure. In a cycle, residues stay on top and block the face, and a solid that their chemical potentials favour is only noted. The precursor was also run by itself, on the steps that all its cycles on this face share, and once more with its metal's carbides, nitrides, oxides and phosphides free to grow and one atomic layer of the film within reach. Any carbon of its own can also become graphite, with no barrier, in a third such run, and in no other. In those three its own O, and its N except on a nitride, are crowded as its other fragments are. No other solid has a surface of its own, so the model can miss the growth of an oxide that ends a real window. The cycles ended sooner only where they repeated exactly, or were very slow to integrate. Any others are marked as still changing if their deposit varied by over 5% plus 0.005 atoms a nm² in the last 30, unless they swing. A swing's mean can depend on the time steps. Bare foreign adatoms that are under 1e-20 a site name no solid, unless the face also holds islands of them, or bare carbon chains.", "crowding": "A fragment's binding weakens as in DFT's layers of it, or of one with the same two or more atoms other than H, and steeply beyond the densest, which a small cell can make too sharp for a large ligand. Any other, and NH3, is raised by the layer's spreading pressure times its van der Waals footprint, and if it's volatile by at most its binding. Any attraction in DFT's layers is left out, unless single atoms gather into islands. A gas with a calculated vapour pressure counts as volatile above 1e-4 Pa, a sharp switch that can itself start or stop the growth. Only this cycle's own layers lend their curves, so another cycle on this face may crowd the same fragment differently. A molecule that may lie on top of the layer takes almost no room, so one that evaporates slowly can pile up past a layer. A metal complex's saddle is raised as its reactants are, and any other by the mean of its two sides. There are no hydrogen bonds between unlike species, so NH3 and H2O are hindered too much. In 5678 of our rev-vdW-DF2 calculations of a fragment or a saddle in a layer of another, made after this rule was chosen, the mean rise was 0.52 eV, and 0.80 eV by this rule, whose mean error was 0.50 eV (77% of the rises' mean size). 40% of those layers were of O, CO, Cl or F, and 75% on pure metals. A full layer can jam, since a step's products need their whole size in it, which can give a false lack of growth. Growth can be very sensitive to those sizes: making one residue 7% smaller cut one cycle's a hundredfold, and giving fragments that differ only in H their own sizes, in place of one, moved some onsets by over 200 K, in several functionals alike. The model also assumes that H crowds only H, that bare metal atoms crowd only each other, that a co-reactant's own O, N, halogen, Si, B, Al or Zn species crowd only each other (but for O beside a halide or oxide precursor), and that all the rest crowd each other. In DFT's layers those groups do crowd each other. The assumption stands in for a real layer's defects and for reactions on top of it, so the groups' amounts can add up to more than a real face holds. One further run has a single group. Where a layer was calculated in two cells, and its lone fragment binds more strongly in the wider one than in the narrower, that gain counts as part of the crowding here, also for the fragments that take its curve, and so isn't in the printed steps."}, "checks_against_measurements": ["This model missed our pass mark against published processes (70% of each outcome right, and temperatures within 50 K, better than guessing their median and 75% in order). So did an earlier version, whose cases guided its changes. It ran at its own doses, on flat faces, and is fitted to no case, but wasn't built blind to any. Growth counted, self-limited or not, at any temperature that the paper tried, unless one foreign solid stayed favoured. The figures are rev-vdW-DF2's. Its new cases are too few for a pass. Of 6 processes that grew the metal, it grew it in 3, but all of those are just old cases with one more dose. In 6 that grew an oxide or a nitride, it grew no metal, but nothing else either. For 7 precursors, its temperatures of decomposition were a mean 219 K from the published ones (42% of the absolute temperature; +162 K with its sign), or 120 K (23%; +40 K) if their carbon can become graphite, against 85 K for guessing their median. Many of the published ones are only upper bounds, and one is disputed. On the old cases, which are no test of the changes, it grew the metal in 19 of the 24 that did (RPBE in 4, and rev-vdW-DF2 in 2 if every adsorbate crowds every other), and wrongly in 3 of the 11 that didn't. It was off by 78 K (16%; +58 K) in 18 lowest reported temperatures of growth, against 47 K for guessing, and by 267 K (50%; +255 K) in 8 of decomposition, or 126 K (24%; +37 K) with graphite, against 86 K. Temperatures outside 50 to 650 °C count as those ends, and without graphite 9 of the 15 precursors didn't decompose below 650 °C. Most of the processes that grew the metal burn the ligands of Ru, Rh or Ir, and none confirms the model's growth from a chloride, or of a silicide or an aluminide.", "Against the tabulated enthalpies of 26 whole reactions of 12 precursors (halides, carbonyls and RuO₄), for each molecule of precursor, the mean absolute error was 1.57 eV (47% of the mean size) in rev-vdW-DF2, 1.59 (47%) in r²SCAN+rVV10, 1.94 (57%) in optB88-vdW and 1.76 (52%) in RPBE. Every one was too far uphill in every method, so the methods' spread doesn't show this error. VASP repeated three of them in all but RPBE, and was a further 0.05 to 0.36 eV uphill (2% to 13% of the error). In rev-vdW-DF2, 93 differences between them of over 0.3 eV (5.1 on average) were 15% off, and 95% had the right sign. So rev-vdW-DF2 missed our pass mark (0.5 eV and 15%). For 3 that burn two precursors' ligands, the mean absolute error was 5.53 eV (8.9% of the mean size) in rev-vdW-DF2, 4.46 (7.1%) in r²SCAN+rVV10, 5.67 (9.1%) in optB88-vdW and 4.88 (7.8%) in RPBE. So rev-vdW-DF2 missed our pass mark (the same).", "Against 15 barriers of small molecules on Ru, Rh, Ir and NiAl, derived from measurements (three are those of functionals that match molecular beams, one of them RPBE), the mean absolute error was 0.41 eV (46% of the mean size) in rev-vdW-DF2, 0.50 (55%) in r²SCAN+rVV10, 0.35 (39%) in optB88-vdW and 0.16 (18%) in RPBE. On average rev-vdW-DF2 put the 7 from the gas 0.56 eV (77%) too low, the 5 splittings on the surface 0.29 eV (31%) too low and the 3 recombinations 0.28 eV (22%) too high. In rev-vdW-DF2, 29 differences between them of over 0.2 eV (0.87 on average) were 58% off, and 86% had the right sign. So rev-vdW-DF2 missed our pass mark (0.2 eV and 25%, with differences under 50% off and 85% right in sign). RPBE met it. Trends between faces are barely tested. No measured case had a halogen, a precursor or a large ligand, or was on Mo or a silicide.", "Against 9 binding energies of H, O and small molecules on Ru, Rh and Ir, derived from measurements, the mean absolute error was 0.33 eV (29% of the mean size) in rev-vdW-DF2, 0.49 (43%) in r²SCAN+rVV10, 0.33 (29%) in optB88-vdW and 0.29 (25%) in RPBE. In rev-vdW-DF2, all of them were too strong. RPBE's error is mostly that of NH₃ and two alkanes, which it binds too weakly or not at all. In rev-vdW-DF2, 7 differences between them of over 0.2 eV (0.61 on average) were 25% off, and 100% had the right sign. So rev-vdW-DF2 missed our pass mark (0.2 eV and 25%, with differences under 50% off and 85% right in sign). Trends between faces are barely tested. No measured case had a halogen, a precursor or a large ligand, or was on Mo or a compound."], "this_network": {"fragments": 98, "steps": {"with a saddle": 181, "with an estimated top": 4, "dropped, since a fragment of theirs falls apart by itself": 1, "left out for want of a value": 1}, "layers": 13, "left_out": ["CH2* + O* → CH* + OH*"]}, "how_steps_are_given": "Each functional's list is the reaction energy and the barrier (electronic, in eV), and log10 of the rate constant per second at 200, 300 and 400 °C. All are for the bare face, and count from reactants that lie apart, so crowding changes them. A rate is the constant times each reactant's coverage, and a landing's is for one site at its dose's pressure. The bonds and the prefactor are rev-vdW-DF2's, and the prefactor goes with the electronic barrier at 300 °C. The lists of fastest steps rank only scissions, chosen transfers and desorption, and not additions or most other reverse steps, which may be faster.", "cycle": {"simulation": "rev-vdW-DF2's at 250 °C", "outcome": "self-limited growth", "its last cycle's balance for each Rh atom, to two figures, without traces but with side reactions, which an endless supply of gas can make huge": "Rh(CH2CHCHCH2)Cp(g) + 7.9e+06 O3(g) + 4.9 H2(g) → Rh(s) + 0.38 CpH(g) + 7.1 CO2(g) + 1.2e+07 O2(g) + 9.3 H2O(g)", "route": "One closed route along that cycle's net flows, for one unit of Rh. Others run beside it, so its net reaction needn't be the balance. On balance this route takes up no H2.", "net": {"reaction": "Rh(CH2CHCHCH2)Cp(g) + 47/2 O3(g) → Rh(s) + 9 CO2(g) + 47/2 O2(g) + 11/2 H2O(g)", "electronic energy, and free energy at 200, 300 and 400 °C with each gas at 1 bar, in eV": {"rev-vdW-DF2": [-80.89, -89.71, -91.66, -93.55], "r²SCAN+rVV10": [-91.99, -100.81, -102.76, -104.65], "optB88-vdW": [-82.15, -90.98, -92.92, -94.81], "RPBE": [-83.87, -92.69, -94.64, -96.53]}, "agreement": "The functionals agree on the sign at 300 °C, where they differ by up to 11.10 eV, or 12% of its mean size.", "by_other_methods": {"about": "Enthalpy at 298 K, partly from measurement. The gases and the solid's free atoms are in each method, in Gaussians, with rev-vdW-DF2's vibrations. The atoms condense by their elements' measured enthalpies of sublimation (CRC Handbook, 2000), and a compound forms from its elements in rev-vdW-DF2. It has no spin–orbit coupling, whose lowering of a heavy atom would put deposition further downhill. No rate or simulation uses it. Against the tabulated enthalpies of 12 reductions of gaseous halides and oxides by H₂, the mean absolute error was 0.46 eV (20% of the mean size) in ωB97M-V, 0.55 (23%) in ωB97M(2) and 0.35 (15%) in CCSD(T). So ωB97M-V missed our pass mark (0.5 eV and 15%). On the 26 reactions by which the slabs' methods were checked, the mean absolute error was 0.72 eV (21% of the mean size) in ωB97M-V, 0.85 (25%) in ωB97M(2) and 0.32 (9.4%) in CCSD(T). On the 3 that burn ligands, the mean absolute error was 1.68 eV (2.7% of the mean size) in ωB97M-V, 1.68 (2.7%) in ωB97M(2) and 0.32 (2.1%) in CCSD(T) (on the 1 that gave a value). No scored case had Rh or Ir.", "enthalpy_at_25_°C_eV": {"CCSD(T)": -89.51, "ωB97M-V": -96.89, "ωB97M(2)": -95.5}}}, "doses": [{"dose": "Rh(CH2CHCHCH2)Cp", "sum": "Rh(CH2CHCHCH2)Cp(g) → Rh(s) + CCHCHCHC* + CCHCHC* + 3 H2(g)", "steps": [{"step": "Rh(CH2CHCHCH2)Cp(g) → Rh(CH2CHCHCH2)(Cp)*", "rev-vdW-DF2": [-2.83, 0.0, 3.7, 3.7, 3.7], "r²SCAN+rVV10": [-3.29, 0.0, 3.7, 3.7, 3.7], "optB88-vdW": [-2.8, 0.0, 3.7, 3.7, 3.7], "RPBE": [-0.57, 0.0, 3.7, 3.7, 3.5]}, {"step": "Rh(CH2CHCHCH2)(Cp)* → Rh(CH2CHCHCH2)* + (Cp)*", "rev-vdW-DF2": [-0.59, 0.0, 12.3, 12.3, 12.3], "r²SCAN+rVV10": [-0.69, 0.0, 12.3, 12.3, 12.3], "optB88-vdW": [-0.6, 0.0, 12.5, 12.5, 12.4], "RPBE": [-0.5, 0.0, 12.6, 12.6, 12.5], "bonds_at_the_saddle": "Rh–C 2.68 Å", "log10_prefactor": 12.3}, {"step": "(Cp)* → CHCHCHCHCH*", "rev-vdW-DF2": [0.36, 1.14, 1.6, 3.6, 5.0], "r²SCAN+rVV10": [0.31, 1.17, 1.3, 3.3, 4.8], "optB88-vdW": [0.44, 1.2, 0.9, 3.0, 4.5], "RPBE": [0.47, 1.23, 0.6, 2.8, 4.3], "bonds_at_the_saddle": "C–C 1.99 Å", "log10_prefactor": 13.6}, {"step": "Rh(CH2CHCHCH2)* → Rh(CH2CHCHCH)* + H*", "rev-vdW-DF2": [-0.21, 0.44, 9.5, 10.0, 10.4], "r²SCAN+rVV10": [-0.3, 0.39, 10.0, 10.5, 10.8], "optB88-vdW": [-0.1, 0.59, 7.9, 8.7, 9.3], "RPBE": [0.11, 0.63, 7.4, 8.3, 8.9], "bonds_at_the_saddle": "C–H 1.60 Å", "log10_prefactor": 13.9}, {"step": "Rh(CH2CHCHCH)* → Rh* + CH2CHCHCH*", "rev-vdW-DF2": [0.23, 0.53, 7.6, 8.6, 9.2], "r²SCAN+rVV10": [0.28, 0.53, 7.5, 8.5, 9.2], "optB88-vdW": [0.24, 0.55, 7.3, 8.3, 9.0], "RPBE": [0.22, 0.6, 6.8, 7.9, 8.6], "bonds_at_the_saddle": "Rh–C 2.73 Å", "log10_prefactor": 13.2}, {"step": "CHCHCHCHCH* → CHCHCHCHC* + H*", "rev-vdW-DF2": [-0.25, 0.33, 10.6, 11.1, 11.4], "r²SCAN+rVV10": [-0.31, 0.31, 10.8, 11.2, 11.5], "optB88-vdW": [-0.2, 0.38, 10.0, 10.6, 11.0], "RPBE": [-0.22, 0.37, 10.2, 10.7, 11.1], "bonds_at_the_saddle": "C–H 1.57 Å", "log10_prefactor": 13.9}, {"step": "CHCHCHCHC* → CCHCHCHC* + H*", "rev-vdW-DF2": [-0.23, 0.39, 10.6, 11.1, 11.6], "r²SCAN+rVV10": [-0.3, 0.35, 11.0, 11.5, 11.9], "optB88-vdW": [-0.21, 0.42, 10.2, 10.8, 11.3], "RPBE": [-0.27, 0.37, 10.8, 11.3, 11.7], "bonds_at_the_saddle": "C–H 1.50 Å", "log10_prefactor": 14.5}, {"step": "CH2CHCHCH* → CH2CHCHC* + H*", "rev-vdW-DF2": [-0.17, 0.39, 10.1, 10.7, 11.1], "r²SCAN+rVV10": [-0.27, 0.33, 10.7, 11.2, 11.5], "optB88-vdW": [-0.09, 0.47, 9.2, 9.9, 10.4], "RPBE": [-0.13, 0.43, 9.6, 10.2, 10.7], "bonds_at_the_saddle": "C–H 1.56 Å", "log10_prefactor": 14.1}, {"step": "CH2CHCHC* → CHCHCHC* + H*", "rev-vdW-DF2": [-0.03, 0.61, 7.8, 8.7, 9.3], "r²SCAN+rVV10": [-0.11, 0.59, 8.1, 8.9, 9.5], "optB88-vdW": [0.13, 0.73, 6.5, 7.6, 8.4], "RPBE": [0.15, 0.76, 6.3, 7.4, 8.2], "bonds_at_the_saddle": "C–H 1.62 Å", "log10_prefactor": 14.1}, {"step": "CHCHCHC* → CCHCHC* + H*", "rev-vdW-DF2": [-0.25, 0.33, 10.8, 11.2, 11.5], "r²SCAN+rVV10": [-0.31, 0.3, 11.0, 11.4, 11.7], "optB88-vdW": [-0.21, 0.38, 10.2, 10.7, 11.1], "RPBE": [-0.23, 0.36, 10.4, 10.9, 11.3], "bonds_at_the_saddle": "C–H 1.57 Å", "log10_prefactor": 14.1}, {"step": "2 H* → H2*, with no saddle by assumption", "times": "3", "note": "Many starts of H2* fell apart as they relaxed on the learned potential PET-MAD, so the simulation lets it split and rejoin with no saddle, beside any path that has one. DFT didn't test that.", "reaction_energy_eV": {"rev-vdW-DF2": 0.57, "r²SCAN+rVV10": 0.62, "optB88-vdW": 0.53, "RPBE": 0.53}}, {"step": "H2* → H2(g)", "times": "3", "rev-vdW-DF2": [0.47, 0.47, 9.4, 10.2, 10.7], "r²SCAN+rVV10": [0.65, 0.65, 7.4, 8.6, 9.3], "optB88-vdW": [0.39, 0.39, 10.3, 10.9, 11.3], "RPBE": [0.22, 0.22, 12.0, 12.3, 12.6], "log10_prefactor": 14.3}, {"step": "Rh* → Rh(s)", "reaction_energy_eV": {"rev-vdW-DF2": -1.55, "r²SCAN+rVV10": -1.62, "optB88-vdW": -1.47, "RPBE": -1.36}}]}, {"dose": "O3", "sum": "CCHCHCHC* + CCHCHC* + 47/2 O3(g) → 9 CO2(g) + 47/2 O2(g) + 5/2 H2O(g) + 3 O*", "steps": [{"step": "O3(g) → O2* + O*", "times": "47/2", "note": "No minimum was found for O3*, whose pieces stand for it.", "rev-vdW-DF2": [-5.22, 0.0, 5.1, 5.0, 5.0], "r²SCAN+rVV10": [-5.83, 0.0, 5.1, 5.0, 5.0], "optB88-vdW": [-5.32, 0.0, 5.1, 5.0, 5.0], "RPBE": [-4.15, 0.0, 5.1, 5.0, 5.0]}, {"step": "CCHCHCHC* + O* → CCHCHCHCO*", "rev-vdW-DF2": [0.28, 1.66, -4.6, -1.5, 0.6], "r²SCAN+rVV10": [0.32, 1.81, -6.2, -2.8, -0.5], "optB88-vdW": [0.32, 1.68, -4.8, -1.7, 0.5], "RPBE": [0.29, 1.7, -5.0, -1.9, 0.4], "bonds_at_the_saddle": "C–O 1.89 Å", "log10_prefactor": 13.1}, {"step": "CCHCHCHCO* → CHCHCHC* + CO*", "rev-vdW-DF2": [-0.66, 0.7, 6.7, 8.0, 8.8], "r²SCAN+rVV10": [-0.68, 0.77, 6.0, 7.3, 8.3], "optB88-vdW": [-0.6, 0.71, 6.6, 7.9, 8.8], "RPBE": [-0.77, 0.53, 8.6, 9.5, 10.1], "bonds_at_the_saddle": "C–C 1.82 Å", "log10_prefactor": 14.1}, {"step": "CHCHCHC* → CCHCHC* + H*", "values": "as above"}, {"step": "CCHCHC* + O* → CCHCHCO*", "times": "2", "rev-vdW-DF2": [0.0, 1.73, -4.7, -1.5, 0.8], "r²SCAN+rVV10": [0.07, 1.94, -6.9, -3.3, -0.8], "optB88-vdW": [-0.02, 1.65, -3.8, -0.8, 1.4], "RPBE": [-0.1, 1.61, -3.4, -0.4, 1.7], "bonds_at_the_saddle": "C–O 1.89 Å", "log10_prefactor": 13.8}, {"step": "CCHCHCO* → CHCHC* + CO*", "times": "2", "rev-vdW-DF2": [-0.43, 0.87, 4.9, 6.5, 7.6], "r²SCAN+rVV10": [-0.47, 0.92, 4.3, 6.0, 7.2], "optB88-vdW": [-0.42, 0.87, 4.9, 6.5, 7.6], "RPBE": [-0.56, 0.68, 6.9, 8.1, 9.0], "bonds_at_the_saddle": "C–C 1.80 Å", "log10_prefactor": 14.1}, {"step": "CHCHC* → CCHC* + H*", "times": "2", "rev-vdW-DF2": [0.23, 0.75, 6.4, 7.6, 8.4], "r²SCAN+rVV10": [0.19, 0.75, 6.4, 7.6, 8.4], "optB88-vdW": [0.32, 0.84, 5.5, 6.8, 7.8], "RPBE": [0.29, 0.81, 5.8, 7.1, 8.0], "bonds_at_the_saddle": "C–H 1.63 Å", "log10_prefactor": 14.2}, {"step": "CCHC* → CHC* + C*", "times": "2", "rev-vdW-DF2": [-0.02, 1.13, 2.1, 4.2, 5.6], "r²SCAN+rVV10": [-0.18, 1.13, 2.2, 4.2, 5.6], "optB88-vdW": [0.04, 1.13, 2.2, 4.2, 5.6], "RPBE": [0.07, 1.18, 1.6, 3.7, 5.2], "bonds_at_the_saddle": "C–C 2.15 Å", "log10_prefactor": 14.1}, {"step": "CHC* + O* → CHCO*", "times": "2", "rev-vdW-DF2": [-0.22, 1.61, -4.2, -1.2, 0.9], "r²SCAN+rVV10": [-0.03, 1.78, -6.0, -2.7, -0.3], "optB88-vdW": [-0.32, 1.57, -3.7, -0.8, 1.3], "RPBE": [-0.56, 1.57, -3.8, -0.9, 1.2], "bonds_at_the_saddle": "C–O 1.90 Å", "log10_prefactor": 13.0}, {"step": "CHCO* → CO* + CH*", "times": "2", "rev-vdW-DF2": [-1.19, 0.24, 11.0, 11.4, 11.7], "r²SCAN+rVV10": [-1.33, 0.2, 11.4, 11.8, 12.0], "optB88-vdW": [-1.13, 0.32, 10.1, 10.7, 11.0], "RPBE": [-1.11, 0.31, 10.2, 10.8, 11.1], "bonds_at_the_saddle": "C–C 1.59 Å", "log10_prefactor": 13.5}, {"step": "O2* → O2(g)", "times": "47/2", "rev-vdW-DF2": [1.7, 1.7, -1.0, 2.1, 4.2], "r²SCAN+rVV10": [1.71, 1.71, -1.1, 2.0, 4.1], "optB88-vdW": [1.73, 1.73, -1.3, 1.8, 3.9], "RPBE": [0.92, 0.92, 7.3, 8.9, 10.0], "log10_prefactor": 17.0}, {"step": "CH* + O* → HCO*", "times": "2", "rev-vdW-DF2": [0.4, 1.68, -4.6, -1.5, 0.7], "r²SCAN+rVV10": [0.52, 1.84, -6.3, -2.9, -0.4], "optB88-vdW": [0.36, 1.69, -4.6, -1.5, 0.7], "RPBE": [0.28, 1.66, -4.4, -1.3, 0.9], "bonds_at_the_saddle": "C–O 1.81 Å", "log10_prefactor": 13.3}, {"step": "HCO* → CO* + H*", "times": "2", "rev-vdW-DF2": [-1.08, 0.34, 10.3, 10.8, 11.2], "r²SCAN+rVV10": [-1.15, 0.31, 10.7, 11.2, 11.5], "optB88-vdW": [-1.01, 0.39, 9.8, 10.4, 10.9], "RPBE": [-1.15, 0.35, 10.2, 10.8, 11.2], "bonds_at_the_saddle": "C–H 1.19 Å", "log10_prefactor": 13.9}, {"step": "C* + O* → CO*", "times": "2", "rev-vdW-DF2": [-0.96, 1.84, -6.1, -2.7, -0.3], "r²SCAN+rVV10": [-0.79, 2.03, -8.2, -4.4, -1.8], "optB88-vdW": [-1.0, 1.84, -6.1, -2.7, -0.3], "RPBE": [-1.24, 1.8, -5.7, -2.4, 0.0], "bonds_at_the_saddle": "C–O 1.86 Å", "log10_prefactor": 13.5}, {"step": "CO* + O* → CO2*", "times": "9", "rev-vdW-DF2": [0.95, 1.43, -2.1, 0.6, 2.5], "r²SCAN+rVV10": [1.12, 1.54, -3.2, -0.3, 1.7], "optB88-vdW": [0.86, 1.39, -1.6, 1.0, 2.9], "RPBE": [0.38, 1.36, -1.2, 1.3, 3.1], "bonds_at_the_saddle": "O–C 1.78 Å", "log10_prefactor": 13.2}, {"step": "CO2* → CO2(g)", "times": "9", "rev-vdW-DF2": [0.17, 0.17, 12.3, 12.4, 12.5], "r²SCAN+rVV10": [0.27, 0.27, 11.3, 11.6, 11.8], "optB88-vdW": [0.23, 0.23, 11.7, 11.9, 12.1], "RPBE": [-0.11, 0.0, 13.0, 13.1, 13.1], "log10_prefactor": 14.0}, {"step": "H* + O* → OH*", "times": "5/2", "rev-vdW-DF2": [0.29, 1.29, 0.6, 2.9, 4.5], "r²SCAN+rVV10": [0.29, 1.4, -0.6, 1.9, 3.7], "optB88-vdW": [0.25, 1.3, 0.4, 2.8, 4.4], "RPBE": [0.3, 1.27, 0.8, 3.1, 4.7], "bonds_at_the_saddle": "O–H 1.36 Å", "log10_prefactor": 14.2}, {"step": "OH* + H* → H2O*", "times": "5/2", "rev-vdW-DF2": [0.03, 0.95, 4.0, 5.8, 7.0], "r²SCAN+rVV10": [0.17, 1.14, 2.0, 4.1, 5.5], "optB88-vdW": [-0.01, 0.94, 4.1, 5.8, 7.0], "RPBE": [-0.24, 0.77, 5.9, 7.3, 8.3], "bonds_at_the_saddle": "O–H 1.53 Å", "log10_prefactor": 14.1}, {"step": "H2O* → H2O(g)", "times": "5/2", "rev-vdW-DF2": [0.5, 0.5, 10.1, 10.8, 11.3], "r²SCAN+rVV10": [0.64, 0.64, 8.6, 9.6, 10.2], "optB88-vdW": [0.51, 0.51, 10.0, 10.7, 11.2], "RPBE": [0.08, 0.08, 13.0, 13.1, 13.1], "log10_prefactor": 15.2}]}, {"dose": "H2", "sum": "3 H2(g) + 3 O* → 3 H2O(g)", "steps": [{"step": "H2(g) → H2*", "times": "3", "rev-vdW-DF2": [-0.47, 0.0, 5.8, 5.7, 5.7], "r²SCAN+rVV10": [-0.65, 0.0, 5.8, 5.7, 5.7], "optB88-vdW": [-0.39, 0.0, 5.8, 5.7, 5.7], "RPBE": [-0.22, 0.0, 5.8, 5.7, 5.7]}, {"step": "H2* → 2 H*", "times": "3", "rev-vdW-DF2": [-0.57, 0.02, 13.0, 13.1, 13.1], "r²SCAN+rVV10": [-0.62, 0.01, 13.0, 13.1, 13.1], "optB88-vdW": [-0.53, 0.04, 13.0, 13.1, 13.1], "RPBE": [-0.53, 0.03, 13.0, 13.1, 13.1], "bonds_at_the_saddle": "H–H 1.17 Å", "log10_prefactor": 13.3}, {"step": "H* + O* → OH*", "times": "6", "values": "as above"}, {"step": "2 OH* → H2O* + O*", "times": "3", "rev-vdW-DF2": [-0.26, 0.11, 12.1, 12.2, 12.2], "r²SCAN+rVV10": [-0.11, 0.26, 10.5, 10.9, 11.1], "optB88-vdW": [-0.26, 0.11, 12.1, 12.2, 12.2], "RPBE": [-0.53, 0.0, 13.0, 13.1, 13.1], "bonds_at_the_saddle": "O–H 1.32 Å, H–O 1.14 Å", "log10_prefactor": 13.2}, {"step": "H2O* → H2O(g)", "times": "3", "values": "as above"}]}]}, "competing_reactions": {"fastest_steps_of_each_reactant_and_ligand": {"Rh(CH2CHCHCH2)(Cp)*": [{"step": "Rh(CH2CHCHCH2)(Cp)* → Rh(CH2CHCHCH2)* + (Cp)*", "values": "as above"}, {"step": "Rh(CH2CHCHCH2)(Cp)* → Rh(cyclo[CCHCHCHCH])(CH2CHCHCH2)* + H*", "rev-vdW-DF2": [-0.86, 0.54, 8.0, 8.8, 9.4], "r²SCAN+rVV10": [-1.03, 0.54, 7.9, 8.8, 9.3], "optB88-vdW": [-0.76, 0.58, 7.6, 8.4, 9.1], "RPBE": [-0.59, 0.69, 6.4, 7.4, 8.2], "bonds_at_the_saddle": "C–H 1.60 Å", "log10_prefactor": 13.5}, {"step": "Rh(CH2CHCHCH2)(Cp)* → Rh(CH2CHCHCH)(Cp)* + H*", "note": "Its top is the highest of several saddles.", "rev-vdW-DF2": [-0.66, 0.63, 7.7, 8.6, 9.2], "r²SCAN+rVV10": [-0.72, 0.57, 8.3, 9.0, 9.6], "optB88-vdW": [-0.61, 0.76, 6.3, 7.4, 8.1], "RPBE": [-0.7, 0.95, 4.3, 5.7, 6.7], "bonds_at_the_saddle": "C–H 1.59 Å", "log10_prefactor": 14.1}, {"step": "Rh(CH2CHCHCH2)(Cp)* → Rh(CH2CHCHCH2)Cp(g)", "rev-vdW-DF2": [2.83, 2.83, -12.5, -7.3, -3.7], "r²SCAN+rVV10": [3.29, 3.29, -17.4, -11.3, -7.1], "optB88-vdW": [2.8, 2.8, -12.2, -7.0, -3.4], "RPBE": [0.57, 0.57, 11.6, 12.6, 13.1], "log10_prefactor": 17.6}], "H2*": [{"step": "H2* → 2 H*", "values": "as above"}, {"step": "H2* → H2(g)", "values": "as above"}], "CH2CHCHCH2*": [{"step": "CH2CHCHCH2* → CH2CHCCH2* + H*", "rev-vdW-DF2": [-0.04, 0.43, 9.8, 10.3, 10.7], "r²SCAN+rVV10": [-0.06, 0.43, 9.8, 10.3, 10.7], "optB88-vdW": [0.06, 0.53, 8.7, 9.5, 10.0], "RPBE": [0.1, 0.58, 8.2, 9.0, 9.6], "bonds_at_the_saddle": "C–H 1.61 Å", "log10_prefactor": 14.1}, {"step": "CH2CHCHCH2* → CH2CHCHCH* + H*", "rev-vdW-DF2": [-0.11, 0.5, 8.8, 9.5, 10.0], "r²SCAN+rVV10": [-0.14, 0.5, 8.7, 9.4, 9.9], "optB88-vdW": [-0.01, 0.6, 7.7, 8.6, 9.2], "RPBE": [0.05, 0.65, 7.2, 8.1, 8.8], "bonds_at_the_saddle": "C–H 1.59 Å", "log10_prefactor": 13.8}, {"step": "CH2CHCHCH2* + O* → CH2CHCCH2* + OH*", "rev-vdW-DF2": [0.25, 1.4, 0.0, 2.3, 3.9], "r²SCAN+rVV10": [0.23, 1.5, -1.0, 1.5, 3.2], "optB88-vdW": [0.31, 1.49, -1.0, 1.5, 3.3], "RPBE": [0.4, 1.58, -1.9, 0.8, 2.6], "bonds_at_the_saddle": "C–H 1.46 Å, H–O 1.27 Å", "log10_prefactor": 14.6}, {"step": "CH2CHCHCH2* → CH2CHCHCH2(g)", "rev-vdW-DF2": [2.32, 2.32, -6.1, -2.0, 1.0], "r²SCAN+rVV10": [2.73, 2.73, -10.5, -5.5, -2.1], "optB88-vdW": [2.23, 2.23, -5.2, -1.1, 1.7], "RPBE": [0.99, 0.99, 8.0, 9.7, 10.9], "log10_prefactor": 18.4}], "(Cp)*": [{"step": "(Cp)* → cyclo[CCHCHCHCH]* + H*", "rev-vdW-DF2": [0.69, 1.13, 2.8, 4.7, 6.0], "r²SCAN+rVV10": [0.66, 1.16, 2.6, 4.5, 5.9], "optB88-vdW": [0.74, 1.19, 2.3, 4.2, 5.6], "RPBE": [0.74, 1.19, 2.3, 4.2, 5.6], "bonds_at_the_saddle": "C–H 1.71 Å", "log10_prefactor": 14.7}, {"step": "(Cp)* → CHCHCHCHCH*", "values": "as above"}, {"step": "(Cp)* + O* → cyclo[CCHCHCHCH]* + OH*", "rev-vdW-DF2": [0.98, 1.73, -3.6, -0.7, 1.5], "r²SCAN+rVV10": [0.95, 1.82, -4.6, -1.4, 0.8], "optB88-vdW": [1.0, 1.76, -4.0, -0.9, 1.2], "RPBE": [1.04, 1.77, -4.0, -1.0, 1.2], "bonds_at_the_saddle": "C–H 1.57 Å, H–O 1.13 Å", "log10_prefactor": 14.6}]}, "the_precursor_alone": {"about": "One dose and purge of the precursor on the clean face at 400 °C, in rev-vdW-DF2's simulation.", "gases_given_off_less_taken_up_per_nm2": {"H2(g)": 5.2, "Rh(CH2CHCHCH2)Cp(g)": -1.8, "CpH(g)": 0.04, "CH2CHCHCH2(g)": 0.021}, "left_on_each_nm2": {"CCHCHCHC*": 1.8, "CCHCHC*": 1.7}, "one_of_its_routes": "Rh(CH2CHCHCH2)Cp(g) → Rh(s) + CCHCHCHC* + CCHCHC* + 3 H2(g)", "steps": [{"step": "Rh(CH2CHCHCH2)Cp(g) → Rh(CH2CHCHCH2)(Cp)*", "values": "as above"}, {"step": "Rh(CH2CHCHCH2)(Cp)* → Rh(CH2CHCHCH2)* + (Cp)*", "values": "as above"}, {"step": "(Cp)* → CHCHCHCHCH*", "values": "as above"}, {"step": "Rh(CH2CHCHCH2)* → Rh(CH2CHCHCH)* + H*", "values": "as above"}, {"step": "Rh(CH2CHCHCH)* → Rh* + CH2CHCHCH*", "values": "as above"}, {"step": "CHCHCHCHCH* → CHCHCHCHC* + H*", "values": "as above"}, {"step": "CHCHCHCHC* → CCHCHCHC* + H*", "values": "as above"}, {"step": "CH2CHCHCH* → CH2CHCHC* + H*", "values": "as above"}, {"step": "CH2CHCHC* → CHCHCHC* + H*", "values": "as above"}, {"step": "CHCHCHC* → CCHCHC* + H*", "values": "as above"}, {"step": "2 H* → H2*, with no saddle by assumption", "times": "3", "values": "as above"}, {"step": "H2* → H2(g)", "times": "3", "values": "as above"}, {"step": "Rh* → Rh(s)", "values": "as above"}]}, "by_thermodynamics": {"about": "Each reactant's most favourable overall reaction by itself or with the film, whatever its rate, among the calculated solids and this network's gases, by rev-vdW-DF2's free energy at 300 °C.", "Rh(CH2CHCHCH2)Cp": {"reaction": "Rh(CH2CHCHCH2)Cp(g) → Rh(s) + 25/4 C(s) + 11/4 CH4(g)", "electronic energy, and free energy at 200, 300 and 400 °C with each gas at 1 bar, in eV": {"rev-vdW-DF2": [-4.74, -5.7, -5.88, -6.05], "r²SCAN+rVV10": [-4.87, -5.83, -6.01, -6.18], "optB88-vdW": [-4.88, -5.84, -6.02, -6.19], "RPBE": [-3.77, -4.73, -4.91, -5.08]}, "agreement": "The functionals agree on the sign at 300 °C, where they differ by up to 1.11 eV, or 19% of its mean size."}, "O3": {"reaction": "3/2 Rh(s) + O3(g) → 3/2 RhO2(s)", "electronic energy, and free energy at 200, 300 and 400 °C with each gas at 1 bar, in eV": {"rev-vdW-DF2": [-5.55, -4.43, -4.21, -3.99], "r²SCAN+rVV10": [-6.35, -5.22, -5.01, -4.79], "optB88-vdW": [-5.94, -4.82, -4.6, -4.38], "RPBE": [-4.22, -3.1, -2.88, -2.67]}, "agreement": "The functionals agree on the sign at 300 °C, where they differ by up to 2.13 eV, or 51% of its mean size."}, "H2": "none"}, "decomposition_in_the_gas": {"method": "Single points in Gaussian bases in our DFT code, on PBE0-D3(BJ) structures, for the single steps that a search with the learned potential OrbMol-v2 found likeliest. Saddles have transition-state theory's rates, and bonds that break without one a ceiling, from rejoining at every collision. The rates are for 10 Pa of the vapour in 100 Pa of N2, and are forward ones alone, so less is lost where the products rejoin. Surfaces, chains and routes of several steps aren't counted, and can be far faster. Against 5 measured rates of silanes' and aluminium alkyls' eliminations at high pressure, the rates were off by a mean factor of 18.1 in ωB97M-V, 19.8 in PBE0-D3(BJ) and 86.0 in r²SCAN-D4. As free-energy barriers, in ωB97M-V, 8 differences between them of over 0.2 eV (0.68 on average) were 29% off, and 100% had the right sign. So ωB97M-V missed our pass mark (tenfold, with differences under 50% off and 85% right in sign). No transition metal's rate was checked, nor the slowing at low pressure. These rates aren't in the simulation.", "Rh(CH2CHCHCH2)Cp": {"fastest_at_400_°C": "Rh(CH2CHCHCH2)Cp → RhCp + CH2CHCHCH2", "doubts": ["Some of these results are doubtful; see the notes after them."], "log10 of a ceiling on the calculated channels' forward rate per second at 200, 300 and 400 °C": {"ωB97M-V": [-13.3, -7.4, -3.3], "PBE0-D3(BJ)": [-15.5, -9.2, -4.9], "r²SCAN-D4": [-17.8, -11.2, -6.5], "ωB97M(2)": [-20.0, -13.0, -8.1], "CCSD(T)": [-18.4, -11.7, -6.9]}, "notes_on_the_results": {"doubts": ["The fastest channel, Rh(CH2CHCHCH2)Cp → RhCp + CH2CHCHCH2, needs a change of spin, so its real rate may be lower by many powers of ten.", "ωB97M-V's energy of Rh(CH2CHCHCH2)Cp → RhCp + CH2CHCHCH2 is 47 kJ/mol below CCSD(T)'s 361 (both electronic), so the main value is unsure."]}}, "O3": {"fastest_at_400_°C": "O3 → O2 + O", "log10 of a ceiling on the calculated channels' forward rate per second at 200, 300 and 400 °C": {"ωB97M-V": [0.5, 1.8, 2.7], "PBE0-D3(BJ)": [0.5, 1.8, 2.7], "r²SCAN-D4": [-1.4, 0.2, 1.4], "ωB97M(2)": [0.3, 1.6, 2.5], "CCSD(T)": [-1.6, 0.1, 1.3]}}, "H2": {"fastest_at_400_°C": "H2 → 2 H", "log10 of a ceiling on the calculated channels' forward rate per second at 200, 300 and 400 °C": {"ωB97M-V": [-39.8, -31.6, -25.8], "PBE0-D3(BJ)": [-38.0, -30.1, -24.5], "r²SCAN-D4": [-39.4, -31.3, -25.6], "ωB97M(2)": [-39.8, -31.6, -25.8], "CCSD(T)": [-40.2, -31.9, -26.1]}}}}, "simulated_growth": {"about": "Simulated every 25 °C. Growth is the metal's atoms a nm² in the last cycle, and counts from 0.15. It's unlimited, as in chemical vapour deposition, if it's over 30 or if a dose of the precursor by itself still deposits over a quarter as much after 200 to 1,900 s of it, on the shared steps, which lack any traps or routes that this cycle's add. That deposit may then still be changing, by tenfold or more. What one reactant deposits otherwise is named at about that share, and etching is a net loss of the metal. Such rates assume an endless supply of gas. Self-limited growth needn't be saturated, since the cycle may clear the residues that stop a reactant by itself. A window is where growth is self-limited, the metal's share of the deposit is within 9 at.% of the film's, the precursor doesn't go on depositing with its residues, and no foreign solid is named. One is named only if it's favoured at the end of every dose (in unlimited growth, of the precursor's), among the elements and the incomplete set of compounds, nearly all binary, that were calculated. The face also has to hold over one atom a nm² of each of its foreign elements, even if only in whole ligands, so a solid may be favoured within a window too. Of several, the one that gains most for each of its atoms is named, though another may be more stable. Wherever growth passed those tests as self-limited, up to five cycles were also run with the precursor's dose 100 times as long, and likewise with that of any co-reactant with Al or Zn. The precursor's part of a deposit is its metal, and that co-reactant's is all the rest. Unless that part was then under 4.5 atoms a nm², or under 7.5 times the usual growth, whole runs followed with the dose 10 and 100 times as long, and one that swings gives its mean. A rise from one length to the next is steep if each usual dose's length adds over 0.15 atoms a nm², and over a quarter of the usual growth. Growth doesn't count as self-limited where that part passes 45 atoms a nm² (80 for the precursor on a metal, with a co-reactant of Si or B, or with one of Al or Zn where the precursor alone deposits under 0.15) with or after a steep rise, even if it then levels off. Where the hundredfold dose gave under 45, but over 13.5 and over 22.5 times the usual growth, a dose 1,000 times as long was run too, which counts only if its own rise is steep. All those runs start from the clean face, which a longer dose can poison sooner, so a rise can be missed. The amounts are given up to 400 °C, and not for the further runs. All four functionals put every checked deposition from a halide, a carbonyl or RuO4 too far uphill, by about half of its enthalpy's mean size, so a lack of growth, or etching, may be false even where they agree.", "doubt": "As the precursor lands, a ligand already lets go of much of its hold on the metal, so its binding includes that, and its first barriers aren't those of the whole molecule. Whether a search finds such a form is partly chance, and can make similar precursors' binding differ by over 2 eV. The precursor's carbon has no sink in the model's main runs, so any that stays shuts the face, and limits the growth by assumption. A lack of deposition by the precursor alone, or a window's upper end, is therefore no sign that it's stable. In the other limit, if its carbon can also become graphite with no barrier, which may be too easy, the precursor alone first goes on depositing at 450 °C in rev-vdW-DF2. Only bare C atoms and chains become graphite, so any other fragments can jam the face, and delay that by over 100 K.", "rev-vdW-DF2": {"outcomes": {"50 to 75 °C": "no growth of Rh", "100 to 600 °C": "self-limited growth", "625 to 650 °C": "unlimited growth, with solid C favoured"}, "°C": [100, 150, 200, 250, 300, 350, 400], "Rh in a cycle": [0.32, 2.8, 2.5, 2.1, 1.9, 1.8, 1.9], "Rh from the precursor alone, with no sink for its carbon": [0, 0, 0, 0, 0, 0, 0.0073], "Rh from the precursor alone, if its residues can form solids, and its carbon graphite, with no barrier": [0, 0, 0, 0, 0.0086, 0, 0], "still_changing_in_the_last_cycle": "100 °C", "C left in broken ligands by its first dose": [12, 13, 14, 15, 15, 16, 16], "at_75_°C_where_the_cycles_give_no_growth": {"left_on_each_nm2": {"O*": 5.3, "CHCHC*": 3.3, "H*": 1.2, "CCHC*": 1.1}, "most_limiting_step": "CCHC* → CHC* + C*, in the dose and purge of O3. Its barrier on the bare face is 1.13 eV. Made ten times faster both ways, it raises the growth a few cycles later from 0.049 to 0.29, the most of 38 tried that pile up no residue. Over the last 20 of 200 more cycles the mean growth is 0.088 with that haste, and 0.036 without."}}, "r²SCAN+rVV10": {"outcomes": {"50 °C": "no growth of Rh, with solid Rh2O3 favoured", "75 °C": "no growth of Rh", "100 to 600 °C": "self-limited growth", "625 to 650 °C": "unlimited growth, with solid C favoured"}, "°C": [100, 150, 200, 250, 300, 350, 400], "Rh in a cycle": [0.22, 3.7, 3.6, 3.2, 2.6, 2.2, 2.1], "Rh from the precursor alone, with no sink for its carbon": [0, 0, 0, 0, 0, 0, 0], "Rh from the precursor alone, if its residues can form solids, and its carbon graphite, with no barrier": [0, 0, 0, 0, 0.011, 0, 0], "C left in broken ligands by its first dose": [15, 15, 15, 16, 17, 17, 18], "at_75_°C_where_the_cycles_give_no_growth": {"left_on_each_nm2": {"H*": 13, "O*": 7.8, "CHCHC*": 4.9, "CHCCH*": 0.32}, "most_limiting_step": "None was confirmed. Making CH3CO* → CO* + CH3* ten times faster both ways raises the growth a few cycles later from 6.9e-05 to 0.00025, the most of 33 tried that pile up no residue, but that gain fades. Over the last 20 of 200 more cycles the mean growth is 7.5e-05 with that haste, and 7.5e-05 without. No other step was followed so long."}}, "optB88-vdW": {"outcomes": {"50 to 125 °C": "no growth of Rh", "150 to 550 °C": "self-limited growth", "575 to 650 °C": "unlimited growth, with solid C favoured"}, "°C": [100, 150, 200, 250, 300, 350, 400], "Rh in a cycle": [0.036, 0.66, 2.3, 2.1, 1.9, 1.9, 1.8], "Rh from the precursor alone, with no sink for its carbon": [0.015, 0, 0, 0, 0, 0, 0.0091], "Rh from the precursor alone, if its residues can form solids, and its carbon graphite, with no barrier": [0.015, 0, 0, 0, 0.0079, 0, 0], "still_changing_in_the_last_cycle": "100 °C", "earlier_cycles_that_did_grow_where_the_last_doesn't,_if_ten_or_more": {"100 °C": 30, "125 °C": 26}, "C left in broken ligands by its first dose": [7.2, 12, 13, 14, 14, 14, 14], "at_125_°C_where_the_cycles_give_no_growth": {"left_on_each_nm2": {"CHCCH*": 4.9, "O*": 2.5}, "most_limiting_step": "CHCCH* → CHC* + CH*, in the dose and purge of H2. Its barrier on the bare face is 1.35 eV. Made ten times faster both ways, it raises the growth a few cycles later from 0.061 to 0.27, the most of 59 tried that pile up no residue. Over the last 20 of 200 more cycles the mean growth is 0.48 with that haste, and 0.06 without."}}, "RPBE": {"outcomes": {"50 to 100 °C": "no growth of Rh", "125 to 525 °C": "self-limited growth", "550 °C": "no growth of Rh", "575 to 650 °C": "etching"}, "°C": [100, 150, 200, 250, 300, 350, 400], "Rh in a cycle": [0.082, 0.97, 1.1, 1.3, 1.2, 0.98, 0.71], "Rh from the precursor alone, with no sink for its carbon": [0, 0, 0, 0, 0, 0, 0], "Rh from the precursor alone, if its residues can form solids, and its carbon graphite, with no barrier": [0, 0, 0, 0.0086, 0, 0.059, 1.7], "C left in broken ligands by its first dose": [4.3, 8.5, 9.8, 11, 10, 8.9, 7.5], "at_100_°C_where_the_cycles_give_no_growth": {"left_on_each_nm2": {"CCHC*": 4.7, "O*": 4.2, "CHCCH*": 0.096, "CH*": 0.061}, "most_limiting_step": "CCHC* → CHC* + C*, in the dose and purge of O3. Its barrier on the bare face is 1.18 eV. Made ten times faster both ways, it raises the growth a few cycles later from 0.082 to 0.93, the most of 35 tried that pile up no residue. Over the last 20 of 200 more cycles the mean growth is 0.55 with that haste, and 0.08 without."}}, "rev-vdW-DF2, if every adsorbate crowds every other": {"50 to 250 °C": "no growth of Rh, with solid RhO2 favoured", "275 °C": "no growth of Rh, with solid C favoured", "300 °C": "self-limited growth, with solid C favoured", "325 to 575 °C": "self-limited growth", "600 to 650 °C": "unlimited growth, with solid C favoured"}}, "one_simulated_cycle": {"about": "Cycle 3 of rev-vdW-DF2's simulation at 250 °C, on each nm². Only the largest amounts are given.", "doses": [{"dose": "Rh(CH2CHCHCH2)Cp", "gases_given_off_less_taken_up": {"H2(g)": 5.1, "Rh(CH2CHCHCH2)Cp(g)": -2.1, "CpH(g)": 0.79, "CH2CHCHCH2(g)": 0.017}, "left_after_its_purge": {"CCHCHC*": 1.8, "CCHCHCHC*": 1.3, "CHCCHC*": 0.24, "CCHC*": 0.059}}, {"dose": "O3", "gases_given_off_less_taken_up": {"O2(g)": 25000000, "O3(g)": -17000000, "CO2(g)": 15, "H2O(g)": 3.7, "H2(g)": 0.33}, "left_after_its_purge": {"O*": 16}}, {"dose": "H2", "gases_given_off_less_taken_up": {"H2(g)": -16, "H2O(g)": 16}, "left_after_its_purge": {}}]}, "simulated_window_up_to_400_°C": {"rev-vdW-DF2": "100 to 400 °C", "r²SCAN+rVV10": "100 to 400 °C", "optB88-vdW": "150 to 400 °C", "RPBE": "125 to 400 °C", "agreement": "All have one, and share 150 to 400 °C.", "rev-vdW-DF2, if every adsorbate crowds every other": "325 to 400 °C", "rev-vdW-DF2, if the steps whose tops weren't found have no barrier": "100 to 400 °C", "what the precursor's own deposition leaves of each window if its carbon can also become graphite with no barrier": {"rev-vdW-DF2": "100 to 400 °C", "r²SCAN+rVV10": "100 to 400 °C", "optB88-vdW": "150 to 400 °C", "RPBE": "125 to 350 °C"}, "caveat": "Within rev-vdW-DF2's window, a long dose of the precursor by itself favours solid C. It might go on decomposing on that solid, which the model can't show, so a real window may end far lower.", "solids_within_a_cycle": "At 250 °C rev-vdW-DF2 favours solid C after Rh(CH2CHCHCH2)Cp, by 0.92 eV an atom; and RhO2 after O3, by 1.24 eV an atom. The model keeps such atoms on top, for another dose to remove, so a real film may be less pure, or that solid."}}